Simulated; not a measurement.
{"formula": "C9H16O", "space_group": "P3_1", "property": "band gap", "method": {"name": "HSE06, without phonons or spin–orbit coupling, but for the values that name the coupling", "program": "dft", "known_error": "In our tests on crystals of molecules or rare-gas atoms, HSE06's gap was 2 to 4.6 eV narrower than our G₀W₀'s and 3.8 narrower than one measured band gap, though 0.3 above one edge of absorption."}, "notes": ["HSE06's band edges were sought on its k-mesh, at points where the ground state's bands lie at or near their edges, and where its own levels pointed to a narrower gap. So a place that symmetry doesn't fix is usually taken from those bands, and is only rough.", "Coordinates of k are in the reciprocal axes of the conventional cell."], "structure": {"cell": {"a": 10.27, "c": 6.343}, "sites": [["C", "3a", 0.0214, 0.4621, -0.0135], ["C", "3a", 0.1204, 0.4801, 0.4175], ["C", "3a", 0.1222, 0.36, 0.2725], ["C", "3a", 0.1384, 0.4149, 0.0457], ["C", "3a", 0.2309, 0.0594, 0.2072], ["C", "3a", 0.2881, 0.1508, 0.8411], ["C", "3a", 0.2984, 0.0456, 0], ["C", "3a", 0.4509, 0.0506, 0.04], ["C", "3a", 0.529, 0.4591, 0.5067], ["H", "3a", 0.0223, 0.2439, 0.658], ["H", "3a", 0.0765, 0.5697, 0.9039], ["H", "3a", 0.1287, 0.3272, 0.9381], ["H", "3a", 0.118, 0.0422, 0.181], ["H", "3a", 0.1199, 0.7988, 0.9752], ["H", "3a", 0.1472, 0.4722, 0.5815], ["H", "3a", 0.187, 0.597, 0.3654], ["H", "3a", 0.1702, 0.1196, 0.8186], ["H", "3a", 0.2523, 0.5101, 0.0252], ["H", "3a", 0.3007, 0.1717, 0.2741], ["H", "3a", 0.3346, 0.1503, 0.6874], ["H", "3a", 0.3475, 0.2665, 0.9002], ["H", "3a", 0.4102, 0.3806, 0.5436], ["H", "3a", 0.4413, 0.0594, 0.541], ["H", "3a", 0.5234, 0.1259, 0.1643], ["H", "3a", 0.6018, 0.3164, 0.5649], ["O", "3a", 0.5965, 0.3726, 0.4426]], "relaxed_in": "r²SCAN+rVV10", "starting_structure": "a measured one from the Crystallography Open Database"}, "values": {"band_gap_eV": 7.15, "gap_type": "indirect, but nearly direct", "valence_top_at": "near k = (0.32, 0.33, 0.2)", "conduction_bottom_at": "M", "least_direct_gap_eV": 7.17, "least_direct_gap_at": "M", "band_gap_with_spin_orbit_eV": 7.15}, "ground_state": {"method": "r²SCAN+rVV10", "program": "dft", "energy_above_hull_meV_per_atom": 115, "band_gap_eV": 6.0, "magnetic_order": "none"}, "notes_on_the_results": {"notes": ["At their nearest, the two edges' k-points lie 0.28 Å⁻¹ apart.", "Spin–orbit coupling doesn't change the gap in r²SCAN on this structure, and so is taken not to change HSE06's.", "The remaining notes are on the crystal's structure and ground state.", "Its volume ends 8% smaller than in the measured structure from which it began. The calculation leaves out thermal and zero-point expansion."]}, "run_times": {"this_property": ["HSE06 single point with band energies (78 atoms, 9 k-points, bands at 4 k-points): 50 s on 16 vCPUs (AMD EPYC).", "r²SCAN single point, 2 runs (78 atoms): 9 s (24 k-points) and 22 s (72 k-points) on 16 vCPUs (AMD EPYC).", "r²SCAN single point with band energies, 3 runs (78 atoms, 24 k-points): from 21 s (bands at 21 k-points) to 28 s (bands at 33 k-points) on 16 vCPUs (AMD EPYC), summing to 74 s.", "r²SCAN+SOC single point with band energies (78 atoms, 24 k-points, with a search for the band edges over many further k-points): 1.8 min on 16 vCPUs (AMD EPYC).", "Together these used 70 vCPU-minutes.", "Of these, the runs added for a study of the band edges with spin–orbit coupling (methods run: r²SCAN, r²SCAN+SOC) used 57 vCPU-minutes.", "A calculation may also rest on runs that weren't added for it."]}}